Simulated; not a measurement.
{"step": "Mo(NH3)P(PF3)3* → Mo(NH3)(PF3)3* + P*", "face": "β-Mo₂N(001)", "about": "Part of a network of reactions for the thermal atomic layer deposition of Mo2N on itself. The slab was cut from the crystal at rev-vdW-DF2's lattice (a = 4.244, c = 7.987 Å), and is 10.3 Å thick, with its lowest 67% of atoms held and Mo and N outermost. In rev-vdW-DF2 it had the lowest surface energy of 12 endings with the film's own formula, of 8 low-index faces that aren't polar, each in its smallest cell. In rev-vdW-DF2's tests of this slab with Cl, CO and an adatom, a finer k-mesh than the energies' moved an energy of adsorption by up to 0.03 eV (1.3%), a wider cell (where the site was the same) by 0.01 eV (0.4%), and more held layers by 0.01 eV (0.6%), where the percentages are of those energies' mean size. In rev-vdW-DF2 3.5% of the bulk crystal's phonon modes are imaginary, down to 125i cm⁻¹, so it may distort, though this slab didn't. By that functional's static energies this ending would take up more N wherever the film is stable, so a lone fragment here binds to a face that would probably be partly covered. Vibrations are taken on a rigid slab, so by the reduced mass the stretch of a bond to one of its N, other than H's, can be a quarter or more too low. The film is taken to be this form of the crystal, though it may grow in another, or be amorphous.", "method": "Plane-wave PAW DFT in our DFT code. rev-vdW-DF2 made the structures and vibrations, from starts that learned potentials proposed, and r²SCAN+rVV10, optB88-vdW and RPBE are single points on those structures. optB88-vdW is close kin to rev-vdW-DF2, so their agreement shows little, and RPBE has no dispersion, so it binds large fragments too weakly. A star marks what is adsorbed. Each fragment is alone in its cell on a clean face, where a film that grows is crowded and rough. Energies are electronic, with no zero-point energy unless they say so. The slab is Mo108N54, with its lowest 108 atoms held, in a cell of 1.62 nm² by 30 Å, with a dipole correction. Its k-mesh is 2×2 shifted for structures and 2×2 shifted for energies, which are extrapolated from a Gaussian smearing of 0.2 eV. Each energy had a search for lower electronic states. rev-vdW-DF2's also tested for a magnet, and the other methods have spin only where it found one. Wavenumbers are with the slab held still, so by the reduced mass the stretch of a bond to one of its atoms is too low, by up to about half where that atom is much the lighter. Reactants and products are each at their lowest found, and apart, from runs that aren't among those timed here. Atoms count as bonded within 1.22 times the sum of their covalent radii plus 0.1 Å, and hollows of different stacking aren't told apart.", "search": "The learned potential PET-MAD began 18 scans and 40 guesses with the bonds half made, and refined the lowest, which it also tried at 24 other places. Another learned potential climbed from 32 copies of the lowest tops. DFT tried 2 of the lowest paths, and a lower one may exist. Moves between sites and conformers are taken to be faster than the step. One calculator jumped between all these structures, which is the likely cause of any warning on its trajectory's energy.", "known_errors": ["Against 15 barriers of small molecules on Ru, Rh, Ir and NiAl, derived from measurements (three are those of functionals that match molecular beams, one of them RPBE), the mean absolute error was 0.41 eV (46% of the mean size) in rev-vdW-DF2, 0.50 (55%) in r²SCAN+rVV10, 0.35 (39%) in optB88-vdW and 0.16 (18%) in RPBE. On average rev-vdW-DF2 put the 7 from the gas 0.56 eV (77%) too low, the 5 splittings on the surface 0.29 eV (31%) too low and the 3 recombinations 0.28 eV (22%) too high. In rev-vdW-DF2, 29 differences between them of over 0.2 eV (0.87 on average) were 58% off, and 86% had the right sign. So rev-vdW-DF2 missed our pass mark (0.2 eV and 25%, with differences under 50% off and 85% right in sign). RPBE met it. Trends between faces are barely tested. No measured case had a halogen, a precursor or a large ligand, or was on Mo or a silicide.", "In all 26 whole reactions that were checked against tabulated enthalpies (of metal halides, carbonyls and RuO₄), all four methods put the way from the gaseous precursor to the film too far uphill, by a mean 1.6 to 1.9 eV a molecule (47% to 57% of the mean size). Their spread doesn't show this error, and how it's shared among the steps is unknown.", "A random 162 steps were searched again on PET-MAD alone, about three times as hard and from another seed. In rev-vdW-DF2 its top was over 0.1 eV lower (about 14% of a typical barrier) in 24, and that much higher in 11. Only 10 of the lower ones were converged saddles that lead to the products, and those were at most 0.5 eV lower.", "As a test of the program alone, VASP made r²SCAN+rVV10 single points on the same structures for 1099 steps of smaller fragments without spin. Its barriers differed from our DFT code's by a mean 0.004 eV (0.6% of their mean size), and by at most 0.03."], "outcome": "The top is a saddle that was converged on DFT's forces, with a negative curvature along its mode. DFT relaxations from its two sides gave the structures before and after it. Those could stop at 0.05 eV/Å, so either may be a shelf and no true minimum.", "top_above_the_reactants_eV": {"rev-vdW-DF2": 0.26, "r²SCAN+rVV10": 0.23, "optB88-vdW": 0.25, "RPBE": 0.44, "range": "0.21 eV, 71% of their mean size (0.03 eV without RPBE)"}, "reaction_energy_eV": {"rev-vdW-DF2": -0.47, "r²SCAN+rVV10": -0.49, "optB88-vdW": -0.48, "RPBE": -0.34, "range": "0.15 eV, 34% of their mean size (0.02 eV without RPBE)", "signs": "agree"}, "rates": {"about": "By transition-state theory, at kT/h over the highest in free energy of the top and the two sides, with no tunnelling, diffusion or count of equivalent paths. Where two fragments meet, a constant is per site, and is to be multiplied by both coverages. The adsorbate's atoms vibrate harmonically on a rigid slab, with imaginary modes and those under 50 cm⁻¹ raised to that, which understates the entropy of what is loosely bound.", "°C": [200, 300, 400], "forward": {"rev-vdW-DF2_zero_point_change_to_the_top_eV": -0.02, "rev-vdW-DF2_prefactor_over_the_top_at_300_°C_per_s": "8.9e+11", "log10_rate_constant_per_s": {"rev-vdW-DF2": [9.4, 9.8, 10.1], "r²SCAN+rVV10": [9.7, 10.1, 10.4], "optB88-vdW": [9.5, 9.9, 10.2], "RPBE": [7.4, 8.2, 8.8], "range": [2.3, 1.9, 1.6], "range_without_RPBE": [0.3, 0.3, 0.3]}}, "backward": {"rev-vdW-DF2_zero_point_change_to_the_top_eV": 0.02, "rev-vdW-DF2_prefactor_over_the_top_at_300_°C_per_s": "1.7e+11", "log10_rate_constant_per_s": {"rev-vdW-DF2": [3.3, 4.7, 5.6], "r²SCAN+rVV10": [3.4, 4.7, 5.7], "optB88-vdW": [3.3, 4.6, 5.6], "RPBE": [2.8, 4.2, 5.2], "range": [0.6, 0.5, 0.5], "range_without_RPBE": [0.1, 0.1, 0.1]}}}, "in_rev-vdW-DF2": {"apart": {"Mo(NH3)P(PF3)3*": "Mo to 3 Mo and 1 N; F to 1 Mo (×2); P to 4 Mo", "Mo(NH3)(PF3)3*": "Mo to 4 Mo; F to 1 Mo (×2); P to 1 Mo", "P*": "P to 4 Mo"}, "along_the_path": {"before": {"eV_against_the_top_on_the_structures_mesh": -0.27, "parting_Mo1–P18_Å": 2.72, "bonded": "Mo to 3 Mo and 1 N; F to 1 Mo (×2); P to 4 Mo"}, "top": {"eV_against_the_top_on_the_structures_mesh": 0.0, "parting_Mo1–P18_Å": 3.59, "bonded": "Mo to 3 Mo and 1 N; P to 1 Mo; F to 1 Mo (×3); P to 4 Mo"}, "after": {"eV_against_the_top_on_the_structures_mesh": -0.11, "parting_Mo1–P18_Å": 3.9, "bonded": "Mo to 3 Mo and 1 N; P to 1 Mo; F to 1 Mo (×4); P to 4 Mo"}}, "at_the_top": {"bonds_to_the_slab_Å": {"Mo1–N(s)": [2.22], "Mo1–Mo(s)": [2.79, 3.27, 3.35], "P3–Mo(s)": [3.04], "F4–Mo(s)": [2.31], "F5–Mo(s)": [2.39], "F10–Mo(s)": [2.48], "P18–Mo(s)": [2.49, 2.5, 2.52, 2.6]}, "own_bonds_Å": {"Mo1–P3": 2.28, "F2–P3": 1.61, "P3–F4": 1.69, "P3–F5": 1.68, "Mo1–P7": 2.35, "F6–P7": 1.58, "P7–F8": 1.57, "P7–F9": 1.6, "Mo1–P11": 2.25, "F10–P11": 1.67, "P11–F12": 1.64, "P11–F13": 1.59, "Mo1–N14": 2.35}, "bader_charge_e": -1.25, "bader_charges_e": {"Mo1": 0.75, "F2": -0.79, "P3": 1.76, "F4": -0.79, "F5": -0.81, "F6": -0.79, "P7": 2.23, "F8": -0.79, "F9": -0.8, "F10": -0.81, "P11": 1.94, "F12": -0.82, "F13": -0.79, "N14": -1.07, "P18": -0.77}, "work_function_eV": {"clean": 4.16, "with_it": 4.6}, "d_band_centre_of_the_bonded_atoms_when_clean_eV": -0.3, "largest_move_of_a_slab_atom_Å": 0.14, "wavenumbers_cm-1": "19i 35 44 47 67 76 89 101 106 116 123 124 160 187 193 201 203 212 217 223 227 245 256 266 270 293 300 327 329 341 357 363 376 399 482 491 508 529 561 575 606 635 654 741 772 790 811 850 1219 1565 1571 3090 3308 3404", "structure_Å": "Mo1 0.00 0.00 2.13; F2 2.00 -2.05 3.84; P3 1.56 -1.65 2.34; F4 3.18 -1.84 1.91; F5 1.28 -3.27 1.98; F6 -0.71 -2.06 4.81; P7 -0.34 -0.58 4.38; F8 0.72 -0.31 5.52; F9 -1.59 0.12 5.09; F10 2.93 1.86 2.06; P11 1.39 1.68 2.68; F12 1.05 3.27 2.41; F13 1.93 1.92 4.16; N14 -1.99 1.15 2.60; H15 -2.35 1.71 1.80; H16 -1.88 1.81 3.39; H17 -2.75 0.50 2.85; P18 -2.81 -2.06 1.25; Mo(s) -0.84 -2.07 -0.26; Mo(s) -0.70 2.16 -0.34; N(s) -0.72 0.09 0.03; Mo(s) 1.48 -0.04 -0.24; Mo(s) 3.53 -2.08 -0.36; Mo(s) 1.41 -4.17 -0.24; Mo(s) 3.50 2.17 -0.33; Mo(s) -4.91 -2.10 -0.28; Mo(s) -2.87 -4.11 -0.22; Mo(s) -2.95 -0.06 -0.24"}}, "notes": ["Whatever has over nine atoms other than H is in a wider cell than the rest. Each energy is taken against its own cell's clean slab."], "run_times": ["a search for a fragment's poses with the learned potential PET-MAD (180 atoms): 2,866 s on 16 vCPUs (Intel Xeon).", "a search for a step's saddles with the learned potential PET-MAD (180 atoms): 3,815 s on 16 vCPUs (AMD EPYC).", "rev-vdW-DF2 search for a saddle and its ends in our DFT code, with the learned potential PET-MAD choosing the steps, 2 runs (180 atoms): 1,040 to 9,287 s each on 16 vCPUs (AMD EPYC).", "rev-vdW-DF2 relaxation of a slab in our DFT code (162 atoms): 446 s on 16 vCPUs (Intel Xeon).", "rev-vdW-DF2 single point on a slab in our DFT code, with a search for lower electronic states, 3 runs (162 to 180 atoms): 199 to 965 s each on 16 vCPUs (AMD EPYC, Intel Xeon).", "r²SCAN+rVV10 single point on a slab in our DFT code, with a search for lower electronic states, 2 runs (162 to 180 atoms): 299 to 519 s each on 16 vCPUs (AMD EPYC, Intel Xeon).", "optB88-vdW single point on a slab in our DFT code, with a search for lower electronic states, 2 runs (162 to 180 atoms): 121 to 127 s each on 16 vCPUs (AMD EPYC).", "RPBE single point on a slab in our DFT code, with a search for lower electronic states, 2 runs (162 to 180 atoms): 97 to 101 s each on 16 vCPUs (AMD EPYC, Intel Xeon).", "searches for saddles and their ends with a learned potential, and not DFT (180 atoms): 33 s on one shared H100.", "rev-vdW-DF2 force constants of an adsorbate by finite differences in our DFT code, 3 runs (180 atoms): 1,936 to 3,130 s each on 16 vCPUs (AMD EPYC)."]}